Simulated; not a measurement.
{"formula": "CaTaO2N", "space_group": "Pmc2_1", "property": "the gap's shift by zero-point motion and by warming, and its slope", "method": {"name": "the gap with temperature, starting from the crystal as relaxed in r²SCAN", "program": "VASP 6.6.1; our DFT code; the learned potential PET-OMAD; the learned potential PET-MAD", "settings": {"functional": "r2SCAN"}, "run_in": "r²SCAN", "by_quantity": ["band gap: r²SCAN's gap plus its shift to 300 K, by r²SCAN's harmonic phonons, and in part a learned potential's expansion of a structure that it relaxed and DFT didn't", "slope of the gap with temperature, zero-point shift of the gap: r²SCAN's harmonic phonons, and in part a learned potential's expansion of a structure that it relaxed and DFT didn't"], "in_general": "Second-order perturbation theory (Allen, Heine and Cardona, non-adiabatic) shifts the ground state's band edges by PBEsol's or r²SCAN's harmonic phonons, corrected for long polar waves. Thermal expansion comes from a learned potential, which relaxes the crystal itself, and its effect from the ground state's method. Anharmonicity, spin–orbit coupling and excitons are omitted. PBE's zero-point shifts mostly lie within 25% of measured ones (Miglio and others, 2020), and slopes are usually too gentle. A run that names no functional takes r²SCAN where the tool allows that for the crystal, and otherwise PBEsol. In our tests on 15 crystals, r²SCAN's zero-point shifts were 40% over measured ones at the median. PBEsol's shifts are ABINIT's or Quantum ESPRESSO 7.5's, with our own pseudopotentials. r²SCAN's are VASP's, from displaced supercells. Our scripts join the sums and work out α, the expansion, supercells' force constants and, outside ABINIT, the longest waves.", "caveats": ["The real crystal has O and N mixed. This is an ordered model of it."]}, "structure": {"cell": {"a": 7.788, "b": 5.559, "c": 5.667}, "sites": [["Ca", "2a", 0, 0.2352, 0], ["Ca", "2b", 0.5, 0.2565, 0.0825], ["Ta", "4c", 0.2543, 0.2645, 0.5469], ["O", "2a", 0, 0.329, 0.5475], ["O", "2b", 0.5, 0.1531, 0.5026], ["O", "4c", 0.2034, 0.0378, 0.2348], ["N", "4c", 0.2953, 0.4643, 0.8154]], "relaxed_in": "r²SCAN", "starting_structure": "a calculated one from the Materials Project"}, "values": {"zero-point_shift_of_the_gap_with_r²SCAN's_phonons_in_meV": -323, "shift_of_the_gap_at_300_K_from_the_static_crystal's_with_r²SCAN's_phonons_in_meV": -358, "change_of_the_gap_with_temperature_near_300_K_with_r²SCAN's_phonons_in_meV/K": -0.229, "change_of_the_gap_with_temperature_near_300_K_at_a_fixed_lattice_with_r²SCAN's_phonons_in_meV/K": -0.299, "zero-point_shift_of_the_gap_at_a_fixed_lattice_with_r²SCAN's_phonons_in_meV": -341, "shift_of_the_gap_at_300_K_at_a_fixed_lattice_with_r²SCAN's_phonons_in_meV": -388, "band_gap_at_300_K_with_r²SCAN's_phonons_in_eV": 1.65, "Fröhlich_coupling_α_of_the_more_strongly_coupled_carrier_with_r²SCAN's_phonons": 3.0}, "notes_on_the_results": {"notes": ["The gap with temperature, by the non-adiabatic theory of Allen, Heine and Cardona in VASP, with r²SCAN's electrons and harmonic phonons in the ground state's own cell. Between the ground state's band edges this calculation has a gap of 1.95 eV.", "At a fixed lattice, zero-point motion moves the valence edge (at the zone-boundary point k = (0.5, 0, 0)) by +218 meV and the conduction edge (at Γ) by −123, and so the gap by −341. At 300 K these are +263, −125 and −388 meV.", "For comparison, the long-range field of polar phonons alone would bind a hole by 228 meV (α = 3, with ⟨√m⟩² = 2 electron masses), and an electron by 139 meV (α = 1.8, with ⟨√m⟩² = 0.78 electron masses). That is Fröhlich's αħω, with ε∞ = 6.1, ε₀ = 64.7 and a mean polar phonon of 77 meV. The Born charges and ε∞ are by perturbation theory in our DFT code, with r²SCAN.", "The phonons' mean energy is 43 meV. The atoms' root mean square displacements along one axis at 0 and 300 K are, in pm: N 5.5 and 7.6; O 5.7 and 8.1; Ca 4.9 and 8.6; Ta 2.7 and 5.5.", "The thermal expansion is by the quasi-harmonic approximation to first order, in the learned potential PET-OMAD, on a structure that the potential relaxed and DFT didn't. Put on the ground state's own cell, it changes the volume by +0.70% at 0 K and +1.22% at 300 K, by which temperature it has changed a by +0.40%, b by +0.58% and c by +0.23%. In r²SCAN that moves the gap by +18 and +30 meV, with a slope of +0.071 meV/K near 300 K. A second learned potential, PET-MAD, gives its own expansion, likewise of a structure that it relaxed, by which the gap in r²SCAN moves by +8 and +30 meV, with a slope of +0.118 meV/K. Such potentials' expansions are typically 10 to 20% off measurement, and they often err on which axis expands more.", "In all, the gap lies −323 meV from the static crystal's at 0 K, and −358 meV at 300 K. Near 300 K it changes by −0.229 meV/K: −0.299 by vibrations and +0.071 by expansion. With r²SCAN's static gap of 2.01 eV, that leaves 1.65 eV at 300 K.", "The phonons were calculated in one supercell, of 80 atoms and with one wave vector for its electrons, and interpolated to a mesh of 12×14×14, with a correction for longer polar waves. Halving that mesh moves the shifts at 0 and 300 K by 22 and 15 meV, and the slope by 0.05 meV/K. Another valley lies close to the valence edge, and may shift differently. The sum's broadening, of 20 meV, makes the polar phonons' part of the slope a tenth or two too steep. The interpolation has the atoms' dipoles but not their quadrupoles, which overstates the piezoelectric coupling to sound, and can steepen the gap's fall by a few hundredths of a meV/K. Spin–orbit coupling is left out, which with Ta can change an edge and its shift."], "on_the_method": {"caveats": ["A second learned potential, PET-MAD, gives its own expansion, likewise of a structure that it relaxed, by which the gap in r²SCAN moves by +8 and +30 meV, with a slope of +0.118 meV/K. Such potentials' expansions are typically 10 to 20% off measurement, and they often err on which axis expands more."]}}, "run_times": {"this_calculation": ["Our DFT code, r²SCAN single point, 8 runs (20 atoms): from 17 s (72 k-points) to 25 s (150 k-points) on 4 vCPUs (AMD EPYC), summing to 3.1 min.", "Our DFT code, r²SCAN DFPT permittivity and Born charges with their ground state (20 atoms, 72 k-points, further k-points of its own for the field's response): 60 s on 16 vCPUs (AMD EPYC).", "The learned potential PET-OMAD, relaxation, and quasi-harmonic phonons in supercells (20-atom unit cell): 4.3 min on 4 vCPUs (AMD EPYC).", "Our DFT code, r²SCAN single point with band energies, 7 runs (20 atoms, 36 k-points, bands at 48 k-points): 10 to 24 s each on 16 vCPUs, summing to 2.0 min.", "Our DFT code, r²SCAN single point with band energies, 2 runs (20 atoms, 36 k-points, bands at 8 k-points): 9 to 10 s each on 4 vCPUs (AMD EPYC).", "The learned potential PET-MAD, relaxation, and quasi-harmonic phonons in supercells (20-atom unit cell): 6.3 min on 4 vCPUs (AMD EPYC)."]}}